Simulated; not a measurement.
{"formula": "MoSe2", "space_group": "P-6m2", "property": "spin–orbit splittings at the band edges", "method": {"name": "r²SCAN with spin–orbit coupling", "program": "dft", "known_error": "In our tests on 11 semiconductors with no atom heavier than tellurium, r²SCAN's split-off energies were typically 5% under the measured ones (in Carrier and Wei, arXiv:cond-mat/0403409), while its gaps are usually too narrow, and its spin splittings have had only one test against measurement (Sakano et al., arXiv:1205.3005)."}, "notes": ["The bands, and so the gap, were made self-consistent with spin–orbit coupling, with no atom moved.", "Coordinates of k are in the reciprocal axes of the conventional cell."], "caution": "The crystal's structure or ground state is in some doubt; see the notes after the results.", "structure": {"cell": {"a": 3.304, "c": 20.25}, "sites": [["Mo", "1a", 0, 0, 0], ["Mo", "2h", "1/3", "2/3", 0.3233], ["Se", "2g", 0, 0, 0.2414], ["Se", "2g", 0, 0, 0.4051], ["Se", "2h", "1/3", "2/3", 0.0819]], "relaxed_in": "r²SCAN+rVV10", "starting_structure": "a calculated one from the Alexandria database"}, "values": {"r²SCAN_gap_without_the_coupling_eV": 1.09, "r²SCAN_gap_with_the_coupling_eV": 1.08, "valence_top_at": "A", "conduction_bottom_at": "near k = (0.18, 0.18, 0)", "valence_spin_splitting_meV": 0, "valence_spin_splitting_coefficient_α_eV_Å": "under 0.05", "conduction_spin_splitting_meV": 5}, "measured": ["Measured on MoSe2 (2H, P63/mmc): band gap 1.09 eV (bulk).", "Measured on MoSe2 (2H, P63/mmc): band gap 1.09 eV.", "Measured on MoSe2 (P63/mmc): band gap 1.1 eV (n-type)."], "ground_state": {"method": "r²SCAN+rVV10", "program": "dft", "energy_above_hull_meV_per_atom": 8, "magnetic_order": "none"}, "notes_on_the_results": {"notes": ["Without the coupling, neither edge is a threefold level that lies clear of the other bands, so no split-off energy is given.", "Spins at the valence edge: the band's two branches lie within 1 meV of each other. Near A they have no splitting that is linear in k, or one with a coefficient under 0.05 eV Å.", "Spins at the conduction edge: the band's two branches lie 4.7 meV apart. The edge is a valley away from the k-points at which time reversal makes them meet, so it has no linear coefficient.", "The remaining notes are on the crystal's structure and ground state.", "The crystal lies 8 meV per atom above another structure of this formula, one from the Materials Project in space group R3m.", "At its size, the gap in r²SCAN+rVV10 is typically 20 to 40% too narrow, by our tests, and can be under half the real one."]}, "run_times": {"this_property": ["r²SCAN single point, 2 runs (9 atoms): 9 s (98 k-points) and 11 s (242 k-points) on 4 vCPUs (AMD EPYC).", "r²SCAN single point with band energies, 2 runs (9 atoms, 98 k-points): 8 s (bands at 18 k-points) and 10 s (bands at 47 k-points) on 4 vCPUs (AMD EPYC).", "r²SCAN+SOC single point with band energies (9 atoms, 98 k-points, with a search for the band edges over many further k-points): 22 s on 16 vCPUs (AMD EPYC).", "Together these used 8.4 vCPU-minutes."]}}